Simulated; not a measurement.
{"formula": "Zn4TeSe3", "space_group": "P-43m", "property": "infrared spectrum", "method": {"name": "r²SCAN+rVV10, from the harmonic vibrations at Γ and the Born charges, with the response to a field in r²SCAN", "program": "dft", "known_error": "In our tests of r²SCAN on 200 measured infrared and Raman lines of 41 crystals, half of the frequencies were within 1.6% and nine in ten within 7%, soft ones worst, but no intensity was compared with a measurement."}, "notes": ["By symmetry, the optical modes are A1 + E, seen in Raman spectra alone; 4T2, seen in both Raman and infrared spectra; and 2T1, seen in neither.", "The lines are at their harmonic, transverse frequencies. Stability away from Γ wasn't calculated. Intensities are areas, averaged over directions and for a mole of the formula as it's written. A relative one has the largest as 100, and is null where symmetry forbids the line. Only the main shares of the kinetic energy are given. A line with no motion named may still stretch bonds.", "The values leave out spin–orbit coupling.", "The remaining notes are on the crystal's structure and ground state.", "The gap in r²SCAN+rVV10 is typically 20 to 30% too narrow, by our tests.", "With spin–orbit coupling a gap in r²SCAN+rVV10 is usually too narrow, so it needn't be nearer the real one than the gap without."], "values": {"infrared_active_lines": 4, "strongest_line_cm-1": 201, "its_intensity_km_per_mol": 1065, "total_intensity_km_per_mol": 1325, "highest_polar_longitudinal_frequency_cm-1": 240, "lines": [{"frequency_cm-1": 65, "symmetry": "T2", "relative_intensity": 0, "raman_active": true, "kinetic_energy": "Zn 53%, Te 29%, Se 18%"}, {"frequency_cm-1": 65, "symmetry": "T1", "relative_intensity": null, "raman_active": false, "kinetic_energy": "Zn 63%, Se 37%"}, {"frequency_cm-1": 183, "symmetry": "T2", "relative_intensity": 3, "raman_active": true, "kinetic_energy": "Se 60%, Te 32%"}, {"frequency_cm-1": 193, "symmetry": "E", "relative_intensity": null, "raman_active": true, "kinetic_energy": "Zn 100%", "motion": "stretches Zn–Se"}, {"frequency_cm-1": 201, "symmetry": "T2", "relative_intensity": 100, "raman_active": true, "kinetic_energy": "Zn 54%, Se 37%", "motion": "stretches Zn–Se and Zn–Te"}, {"frequency_cm-1": 201, "symmetry": "T2", "relative_intensity": 22, "raman_active": true, "kinetic_energy": "Se 47%, Zn 43%", "motion": "stretches Zn–Se"}, {"frequency_cm-1": 202, "symmetry": "A1", "relative_intensity": null, "raman_active": true, "kinetic_energy": "Zn 100%", "motion": "stretches Zn–Te"}, {"frequency_cm-1": 206, "symmetry": "T1", "relative_intensity": null, "raman_active": false, "kinetic_energy": "Se 63%, Zn 37%", "motion": "stretches Zn–Se"}]}, "structure": {"cell": {"a": 5.754}, "sites": [["Zn", "4e", 0.2591, 0.2591, 0.2591], ["Te", "1a", 0, 0, 0], ["Se", "3c", 0, 0.5, 0.5]], "relaxed_in": "r²SCAN+rVV10", "starting_structure": "an ordered model of a disordered alloy, made by putting other elements into a structure from the Materials Project or the Crystallography Open Database and relaxing it with the learned potential PET-OMat"}, "ground_state": {"method": "r²SCAN+rVV10", "program": "dft", "energy_above_hull_meV_per_atom": 20, "magnetic_order": "none"}, "notes_on_the_results": {"notes": ["The Born charges, as means over directions and each element's atoms, are 2.04 for Zn, −1.72 for Te and −2.15 for Se. A flat surface's strongest phonon polariton, at which the permittivity is −1, lies at 235 cm⁻¹."]}, "run_times": {"this_property": ["r²SCAN+rVV10 finite-difference Γ-point phonons with their ground state (8 atoms, 5×5×5 k-mesh): 26 s on 16 vCPUs (AMD EPYC).", "r²SCAN DFPT permittivity and Born charges with their ground state (8 atoms, 5×5×5 k-mesh, 7×7×7 k-mesh for the density and further k-points of its own for the field's response): 69 s on 4 vCPUs (AMD EPYC).", "Together these used 12 vCPU-minutes."]}}